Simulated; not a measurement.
{"step": "Si–H + HF → Si–F + H₂", "site": "a dangling bond on Si, backed by one Ge, one O and one Si", "place": "0.7 Å into the Si₀.₅Ge₀.₅ from interface 2, strained Si₀.₅Ge₀.₅(001) under SiO₂", "stack": "SiO₂ on strained Si₀.₅Ge₀.₅(001)", "series": ["a molecule that takes the H off one passivated site (at H111, a dangling bond on Si, backed by one Ge, one O and one Si) in a stack of SiO₂ on strained Si₀.₅Ge₀.₅(001), by the molecule", "the step X–H + HF → X–F + H₂ (X is the site's own atom), at the dangling bonds in a stack of SiO₂ on strained Si₀.₅Ge₀.₅(001)", "X–H + HF → X–F + H₂ (X is the site's own atom), at the dangling bond that H111 leaves in a stack of SiO₂ on Si(001) (model 3), and in stacks of the same bonding, by the channel's share of Ge"], "model": "The clean cell has 208 atoms and is 10.9 × 10.9 Å in the plane. It repeats 18 Å of Si₀.₅Ge₀.₅ and 12 Å of amorphous SiO₂, with no vacuum. In the plane the Si₀.₅Ge₀.₅ has r²SCAN's lattice constant of Si (a = 5.444 Å). The alloy is ordered, but its atoms that bond to the film's anions are all Si, and so are those that bear H. Its band edges are those of a 16-atom cell, which in r²SCAN lay within 0.06 eV (about 10% of the gap) of the mean of six random 64-atom ones. The film is one small, fully bonded network of about 2.2 g/cm³, which stands in for the glass. The channel's atoms with one, two and three bonds to O number 2, 5 and 2 at interface 1, and 2, 5 and 0 at interface 2. The cell has the bonds of a model of SiO₂ on Si(001). That is one of 48 networks that were annealed by switching bonds under a model of springs, with six H atoms on chosen sorts of site. The learned potential PET-MAD relaxed the lowest, and r²SCAN chose among eight for a low energy, a clean gap, a small field in the channel and a usual density. The cell was aged until 47 anneals and pushes with PET-MAD proposed nothing that r²SCAN put 0.01 eV lower. r²SCAN then relaxed its atoms and its period. A real interface has many local structures, and this is only one. The disorder of so small a cell leaves a built-in field of about 0.5 V/nm in the film, in HSE06, which shifts its levels with depth.", "method": "Plane-wave PAW DFT in our DFT code, with waves that fade out about a cutoff of 510 eV and end at 561, the one k-point (¼, ¼, ¼) and 0.01 eV of Gaussian smearing. A model of springs sketched routes for this step, with its possible partners and the sides from which they meet. A learned potential followed those, and proposed 3 routes. The meta-GGA r²SCAN took a single point at each one's top, and relaxed the ends of each, with all atoms free in a fixed lattice. It ran a climbing-image nudged elastic band of five inner images on 2 of them, and the one with about the lowest top is given, with a preference for the named bonds and for low ends. The screened hybrid HSE06 then relaxed that route's ends and band again. The values in the double range-separated hybrid HISS are single points on HSE06's structures. The values in r²SCAN+rVV10 and the GGA RPBE are single points on r²SCAN's structures. The periodic images of each stage's fitted dipole are removed by this study's own model of layered dielectrics. Every functional's start, top and end were solved with a search for lower electronic states. This is one step at one site of one model, and another mechanism can be lower. The energies have no vibrations, tunnelling or temperature.", "known_errors": "Against 10 measured activation energies of H₂'s reaction with dangling bonds and of the H's loss, with zero-point terms, HSE06 was 0.35 eV off on average (16% of their size). That missed our marks, but beat predicting no change between like cases. The others' mean misses were: HISS 0.36 eV (17%), r²SCAN 0.39 eV (18%). At the Si and Ge of a channel, its barriers counted from H₂ in the gas were on average 0.33 eV too low (21%), and its energies to free an H atom 0.48 eV too high (18%). Some of the measured barriers count from H₂ dissolved in the oxide, which could move that first error by 0.1 eV (6%) either way. Those are all in Si, SiGe, SiC or SiO₂, and no other material's, passivant's or step's energy was checked. In 162 cases drawn at random, a wider search from another seed found a top over 0.1 eV lower in r²SCAN for 11, by up to 1.05 eV (65% of its barrier). In 124 cases, VASP's r²SCAN barrier on the same structures differed by 0.01 eV on average (0.9%). A site alone was relaxed once from the clean stack's structure, with no search for lower forms. ", "notes": ["In r²SCAN another route's end, with the products placed otherwise, lies 0.41 eV under this one's, so the barrier from there is that much higher."], "conventions": "The reaction energy is the end's less the start's. Each is this route's own local minimum, with the reactants or the products side by side, and their lowest form can lie well under it. Atoms keep their numbers in the clean stack, but for added ones and the site's own H, which follow those, and z runs across the layers. Each near atom is given in one periodic image, so a bond may cross the cell's edge. An IAO charge is an atom's charge in our DFT code's intrinsic atomic orbitals.", "bonds_in_HSE06": {"broken": ["Si1–H209", "F210–H211"], "formed": ["Si1–F210", "H209–H211"]}, "barrier_eV": {"HSE06": 1.32, "HISS": 1.43, "r²SCAN": 1.2, "r²SCAN+rVV10": 1.19, "RPBE": 1.17}, "reverse_barrier_eV": {"HSE06": 1.65, "HISS": 1.79, "r²SCAN": 1.64, "r²SCAN+rVV10": 1.64, "RPBE": 1.51}, "reaction_energy_eV": {"HSE06": -0.33, "HISS": -0.37, "r²SCAN": -0.44, "r²SCAN+rVV10": -0.44, "RPBE": -0.33}, "eV over the neutral passivated site alone and HF in the gas": {"start": {"HSE06": 0.23, "HISS": 0.2, "r²SCAN": -0.01, "r²SCAN+rVV10": -0.17, "RPBE": 0.56}, "top": {"HSE06": 1.54, "HISS": 1.62, "r²SCAN": 1.19, "r²SCAN+rVV10": 1.02, "RPBE": 1.73}, "end": {"HSE06": -0.11, "HISS": -0.17, "r²SCAN": -0.45, "r²SCAN+rVV10": -0.62, "RPBE": 0.23}}, "eV over the neutral passivated site alone and H₂ in the gas": {"start": {"HSE06": 1.09, "HISS": 1.09, "r²SCAN": 1.11, "r²SCAN+rVV10": 1.01, "RPBE": 1.34}, "top": {"HSE06": 2.41, "HISS": 2.51, "r²SCAN": 2.31, "r²SCAN+rVV10": 2.2, "RPBE": 2.51}, "end": {"HSE06": 0.75, "HISS": 0.72, "r²SCAN": 0.67, "r²SCAN+rVV10": 0.57, "RPBE": 1.01}}, "reaction_energy_between_the_separated_parts_eV": {"HSE06": -0.86, "HISS": -0.89, "r²SCAN": -1.12, "r²SCAN+rVV10": -1.18, "RPBE": -0.78}, "agreement_of_the_functionals": {"spread_of_the_barrier": "0.26 eV, or 20% of HSE06's barrier", "all_give_the_reaction_energy_one_sign": true}, "paths": {"HSE06": {"distance_along_it_angstrom": [0.0, 0.98, 1.88, 2.89, 3.79, 4.28, 5.41], "uncorrected_energy_eV": [0.0, 0.07, 0.41, 1.32, 0.11, -0.17, -0.33], "lengths_angstrom": {"Si1–H209": [1.46, 1.46, 1.49, 1.64, 2.08, 2.35, 2.62], "Si1–F210": [3.15, 2.81, 2.7, 2.03, 1.64, 1.62, 1.61], "H209–H211": [2.49, 2.25, 1.59, 0.97, 0.75, 0.74, 0.74], "F210–H211": [0.95, 0.94, 0.94, 1.21, 1.87, 1.98, 2.17]}}, "r²SCAN": {"distance_along_it_angstrom": [0.0, 0.86, 1.96, 2.76, 3.64, 4.82, 5.36], "uncorrected_energy_eV": [0.0, 0.06, 0.47, 1.2, 0.04, -0.43, -0.44], "lengths_angstrom": {"Si1–H209": [1.46, 1.47, 1.5, 1.64, 2.06, 2.61, 2.63], "Si1–F210": [3.08, 2.81, 2.65, 2.06, 1.65, 1.62, 1.61], "H209–H211": [2.44, 2.24, 1.45, 0.96, 0.75, 0.74, 0.74], "F210–H211": [0.95, 0.95, 0.95, 1.23, 1.87, 2.07, 2.2]}}}, "hydrogen's_vibrations_in_r²SCAN": {"moving_atoms_with_all_others_held": ["H209", "H211"], "harmonic_modes_per_cm": {"start": [649, 671, 805, 882, 2308, 3315], "top": ["840i", 551, 1140, 1269, 1727, 2046], "end": [159, 411, 528, 594, 704, 4482]}, "zero_point_energy_to_add_eV": {"barrier": {"H": -0.118, "D": -0.083}, "reverse_barrier": {"H": -0.009, "D": -0.006}, "reaction_energy": {"H": -0.109, "D": -0.077}}}, "rates": {"about": "Estimates as (kT/h) exp(−barrier/kT), with any zero-point term above, and with no entropy or tunnelling. They are for atoms that already lie as at that end, so the supply of a reactant isn't in them. A barrier under 0.15 eV has none, nor has a path with no top between its ends, or an end that is held or that lies over a dip. The isotope ratio is from the harmonic partition functions of the modes above. An error of 0.1 eV is a factor of 18 at 125 °C, and of 6 at 400 °C.", "forward at 125 °C": {"log10_per_second": {"HSE06": -2.3, "HISS": -3.7, "r²SCAN": -0.8, "r²SCAN+rVV10": -0.7, "RPBE": -0.4}, "spread_in_decades": 3.3, "rate_over_that_with_D_for_every_moving_H": 3.2}, "forward at 400 °C": {"log10_per_second": {"HSE06": 4.1, "HISS": 3.3, "r²SCAN": 5.0, "r²SCAN+rVV10": 5.1, "RPBE": 5.3}, "spread_in_decades": 2.0, "rate_over_that_with_D_for_every_moving_H": 2.2}, "reverse at 125 °C": {"log10_per_second": {"HSE06": -7.9, "HISS": -9.6, "r²SCAN": -7.7, "r²SCAN+rVV10": -7.7, "RPBE": -6.1}, "spread_in_decades": 3.5, "rate_over_that_with_D_for_every_moving_H": 1.9}, "reverse at 400 °C": {"log10_per_second": {"HSE06": 0.9, "HISS": -0.2, "r²SCAN": 0.9, "r²SCAN+rVV10": 0.9, "RPBE": 1.9}, "spread_in_decades": 2.1, "rate_over_that_with_D_for_every_moving_H": 2.0}}, "electrons_in_HSE06": {"gap of Si₀.₅Ge₀.₅, eV": 0.74, "start": {"iao_charges": {"H209": -0.12, "F210": -0.49, "H211": 0.45, "Si1": 0.72}}, "top": {"iao_charges": {"H209": -0.1, "F210": -0.55, "H211": 0.29, "Si1": 0.95}}, "end": {"iao_charges": {"H209": 0.0, "F210": -0.53, "H211": 0.01, "Si1": 1.12}}}, "ends_in_HSE06": {"start": [{"atom": "H209", "bonds_angstrom": {"Si1": 1.462}}, {"atom": "F210", "bonds_angstrom": {"H211": 0.945}}, {"atom": "H211", "bonds_angstrom": {"F210": 0.945}}, {"atom": "Si1", "bonds_angstrom": {"H209": 1.462, "O154": 1.637, "Si10": 2.341, "Ge9": 2.375}, "bond_angles_degrees": [104.2, 105.4, 106.7, 109.1, 115.6, 116.1]}], "end": [{"atom": "H209", "bonds_angstrom": {"H211": 0.738}}, {"atom": "F210", "bonds_angstrom": {"Si1": 1.605}}, {"atom": "H211", "bonds_angstrom": {"H209": 0.738}}, {"atom": "Si1", "bonds_angstrom": {"F210": 1.605, "O154": 1.625, "Si10": 2.311, "Ge9": 2.408}, "bond_angles_degrees": [97.5, 99.1, 104.4, 107.6, 121.0, 128.9]}]}, "near_atoms_in_HSE06_angstrom": {"start": {"H211": [0.57, -0.77, -1.54], "H209": [-0.02, 0.41, 0.56], "F210": [0.61, -1.63, -1.14], "Si1": [-0.62, -0.51, 1.54], "O178": [0.76, 0.79, -1.86], "O187": [1.93, 1.39, 0.44], "O154": [-1.55, -1.56, 0.7], "Si133": [2.2, 1.05, -1.11], "Si142": [-0.4, 1.74, -2.51], "Si129": [-2.4, -2.03, -0.59], "O202": [3.02, -0.32, -1.32], "O207": [-0.78, 2.88, -1.46], "O189": [-3.02, -0.69, -1.3], "Si10": [0.89, -1.71, 2.87], "O199": [-1.59, -2.94, -1.66], "O162": [-1.66, 0.83, -2.92], "Ge9": [-1.78, 0.92, 3.04], "O156": [-2.46, 2.69, 0.52], "Si2": [2.49, 2.51, 1.51], "H113": [0.06, -2.24, -3.48], "O161": [2.77, -2.51, 0.26], "Si136": [-3.19, 0.39, -2.49], "Si120": [3.76, -1.59, -0.62], "Si139": [-1.85, 3.7, -0.56], "Si112": [-0.47, -3.39, -2.74], "Si6": [-3.34, 2.11, 1.76], "O184": [-4.41, 1.01, 1.17], "O165": [-3.97, 1.78, -2.15], "O151": [0.74, -4.32, -2.14]}, "top, those over 0.1 Å from the start": {"H211": [0.0, 0.0, 0.0], "H209": [-0.52, 0.65, 0.49], "F210": [0.52, -1.1, -0.05], "O187": [1.84, 1.32, 0.43], "O154": [-1.79, -1.49, 0.84], "Si133": [2.13, 0.97, -1.13], "O202": [2.94, -0.4, -1.34], "O199": [-1.42, -2.83, -1.51], "H113": [0.33, -2.08, -3.16], "O161": [2.77, -2.61, 0.21], "Si112": [-0.34, -3.28, -2.65]}, "end, those over 0.1 Å from the start": {"H211": [-0.96, 0.91, -0.2], "H209": [-1.68, 0.76, -0.19], "F210": [0.49, -0.6, 0.37], "Si1": [-0.53, -0.77, 1.6], "O178": [0.7, 0.86, -1.92], "O187": [1.73, 1.52, 0.43], "O154": [-1.73, -1.55, 0.83], "Si133": [2.06, 1.05, -1.09], "O202": [2.87, -0.34, -1.23], "O207": [-0.88, 2.94, -1.55], "Si10": [0.9, -1.9, 3.02], "O199": [-1.39, -2.8, -1.53], "Ge9": [-1.64, 0.93, 2.89], "O156": [-2.59, 2.83, 0.49], "H113": [0.33, -2.09, -3.21], "Si139": [-1.9, 3.76, -0.62], "Si112": [-0.34, -3.28, -2.67]}}, "other_routes_in_r²SCAN": ["Its top lies 0.11 eV over the given one's."], "run_times": ["r²SCAN relaxation in our DFT code (208 atoms): 57 s on 16 vCPUs (AMD EPYC).", "r²SCAN single point with a search for lower states in our DFT code, 5 runs (208 to 210 atoms): 113 to 284 s each on 16 vCPUs (AMD EPYC, Intel Xeon).", "sketches of the reaction's routes from a model of springs: 4 s on 2 vCPUs (AMD EPYC).", "searches for saddles and their ends with a learned potential, and not DFT (210 atoms): 113 s on one shared H100.", "r²SCAN single point in our DFT code, 3 runs (210 atoms): 31 to 55 s each on 16 vCPUs (AMD EPYC, Intel Xeon).", "r²SCAN relaxation of a reaction's end in our DFT code, 7 runs (208 to 210 atoms): 101 to 328 s each on 16 vCPUs (Intel Xeon).", "r²SCAN elastic band in our DFT code, 2 runs (210 atoms): 788 to 1,097 s each on 16 vCPUs (AMD EPYC, Intel Xeon).", "HSE06 relaxation in our DFT code (208 atoms): 292 s on 16 vCPUs (AMD EPYC).", "HSE06 single point with a search for lower states in our DFT code (208 atoms): 31 s on one H200.", "HSE06 relaxation of a reaction's end in our DFT code, 2 runs (210 atoms): 294 to 555 s each on 16 vCPUs (AMD EPYC, AMD EPYC 9755).", "HSE06 elastic band in our DFT code (210 atoms): 3,250 s on 32 vCPUs (AMD EPYC 9755).", "HSE06 single point with a search for lower states in our DFT code, 3 runs (210 atoms): 588 to 847 s each on 32 vCPUs (AMD EPYC, Intel Xeon).", "HSE06 relaxation of a reaction's end in our DFT code (208 atoms): 15 s on one H100.", "HSE06 single point with a search for lower states in our DFT code (208 atoms): 33 s on one H100.", "HISS single point with a search for lower states in our DFT code, 3 runs (210 atoms): 548 to 1,358 s each on 32 vCPUs (AMD EPYC, Intel Xeon).", "HISS single point with a search for lower states in our DFT code, 2 runs (208 atoms): 49 to 64 s each on one H100.", "RPBE single point with a search for lower states in our DFT code, 5 runs (208 to 210 atoms): 79 to 159 s each on 16 vCPUs (AMD EPYC, AMD EPYC 9R45, Intel Xeon).", "r²SCAN+rVV10 single point with a search for lower states in our DFT code, 5 runs (208 to 210 atoms): 103 to 242 s each on 16 vCPUs (AMD EPYC, Intel Xeon).", "r²SCAN displacements of hydrogen in our DFT code, 3 runs (210 atoms): 351 to 647 s each on 16 vCPUs (AMD EPYC 9755, Intel Xeon)."]}